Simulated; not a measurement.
{"fragment": "Ni(EtCp)", "formula": "NiC7H9", "abbreviations": {"EtCp": "ethylcyclopentadienyl, C7H9"}, "face": "Ni₂Al₃(10-11)", "about": "Part of a network of reactions for the thermal atomic layer deposition of Ni2Al3 on itself. The slab was cut from the crystal at rev-vdW-DF2's lattice (a = 4.023, c = 4.895 Å), and is 8.5 Å thick, with its lowest 56% of atoms held and Al outermost. In rev-vdW-DF2 it had the lowest surface energy of 27 endings of 9 low-index faces that aren't polar, each in its smallest cell, at chemical potentials midway between those of the film's equilibria with its two neighbouring solids. In rev-vdW-DF2's tests of this slab with Cl, CO and an adatom, a finer k-mesh than the energies' moved an energy of adsorption by up to 0.01 eV (0.9%), a wider cell (where the site was the same) by 0.01 eV (0.9%), and more held layers by 0.04 eV (2.9%), where the percentages are of those energies' mean size.", "method": "Plane-wave PAW DFT. rev-vdW-DF2 made the structures and vibrations, from starts that learned potentials proposed, and r²SCAN+rVV10, optB88-vdW and RPBE are single points on those structures. optB88-vdW is close kin to rev-vdW-DF2, so their agreement shows little, and RPBE has no dispersion, so it binds large fragments too weakly. A star marks what is adsorbed. Each fragment is alone in its cell on a clean face, where a film that grows is crowded and rough. Energies are electronic, with no zero-point energy unless they say so. The slab is Al60Ni30, with its lowest 50 atoms held, in a cell of 1.21 nm² by 27.5 Å, with a dipole correction. Its k-mesh is 2×2 shifted for structures and 3×3 for energies, which are extrapolated from a Gaussian smearing of 0.2 eV. Each energy had a search for lower electronic states. rev-vdW-DF2's also tested for a magnet, and the other methods have spin only where it found one. Free molecules and solids were relaxed in rev-vdW-DF2 too, in cells and meshes of their own, and each method has one cutoff for them and the slab. Atoms count as bonded within 1.22 times the sum of their covalent radii plus 0.1 Å, and hollows of different stacking aren't told apart. Wavenumbers are with the slab held still, so by the reduced mass the stretch of a bond to one of its atoms is too low, by up to about half where that atom is much the lighter.", "search": "The learned potential PET-MAD relaxed 112 starts, which were made by docking it at random sites. It then tried 96 changes to the lowest. Another learned potential relaxed 144 more starts. DFT relaxed 5 of the proposed structures.", "known_errors": ["Against 9 binding energies of H, O and small molecules on Ru, Rh and Ir, derived from measurements, the mean absolute error was 0.33 eV (29% of the mean size) in rev-vdW-DF2, 0.49 (43%) in r²SCAN+rVV10, 0.33 (29%) in optB88-vdW and 0.29 (25%) in RPBE. In rev-vdW-DF2, all of them were too strong. RPBE's error is mostly that of NH₃ and two alkanes, which it binds too weakly or not at all. In rev-vdW-DF2, 7 differences between them of over 0.2 eV (0.61 on average) were 25% off, and 100% had the right sign. So rev-vdW-DF2 missed our pass mark (0.2 eV and 25%, with differences under 50% off and 85% right in sign). Trends between faces are barely tested. No measured case had a halogen, a precursor or a large ligand, or was on Mo or a compound.", "In all 26 whole reactions that were checked against tabulated enthalpies (of metal halides, carbonyls and RuO₄), all four methods put the way from the gaseous precursor to the film too far uphill, by a mean 1.6 to 1.9 eV a molecule (47% to 57% of the mean size). Their spread doesn't show this error, and how it's shared among the steps is unknown.", "A random 75 early fragments were searched again, about three times as hard and from another seed. In rev-vdW-DF2 that found a state over 0.1 eV lower (3% of a mean formation energy) in 6 of them, by at most 0.8 eV. The larger ones among them had had about 50 to 65 starts on PET-MAD, where later ones have 112."], "formation_energy_eV": {"reaction": "Ni(solid) + 7 CH4(g) → Ni(EtCp)* + 9.5 H2(g)", "rev-vdW-DF2": 4.51, "r²SCAN+rVV10": 5.25, "optB88-vdW": 4.44, "RPBE": 6.23, "range": "1.79 eV, 35% of their mean size (0.81 eV without RPBE)", "signs": "agree"}, "in_rev-vdW-DF2": {"bonded": "Ni to 4 Al", "bonds_to_the_slab_Å": {"Ni1–Al(s)": [2.38, 2.4, 2.45, 2.46]}, "own_bonds_Å": {"C2–C6": 1.53, "Ni1–C9": 2.16, "C6–C9": 1.5, "Ni1–C10": 2.13, "C9–C10": 1.44, "Ni1–C12": 2.11, "C10–C12": 1.43, "Ni1–C14": 2.11, "C12–C14": 1.43, "Ni1–C16": 2.13, "C9–C16": 1.43, "C14–C16": 1.43}, "bader_charge_e": -1.81, "bader_charges_e": {"Ni1": -1.49, "C2": 0.02, "C6": 0.06, "C9": -0.08, "C10": -0.12, "C12": -0.11, "C14": -0.12, "C16": -0.12}, "work_function_eV": {"clean": 3.87, "with_it": 3.48}, "largest_move_of_a_slab_atom_Å": 0.12, "wavenumbers_cm-1": "37 52 54 84 118 147 161 193 222 258 293 335 358 420 574 575 612 756 788 796 824 836 869 890 968 1007 1029 1037 1044 1059 1188 1215 1246 1294 1336 1349 1360 1382 1417 1439 1449 1457 2874 2913 2924 2983 3010 3114 3126 3132 3142", "poses_and_their_eV_above_it_on_the_structures_mesh": [["Ni to 4 Al", 0.0], ["Ni to 4 Al", 0.02]], "structure_Å": "Ni1 0.00 0.00 1.52; C2 -2.80 -2.13 3.53; H3 -2.46 -2.57 2.58; H4 -2.27 -2.65 4.34; H5 -3.87 -2.35 3.64; C6 -2.54 -0.63 3.56; H7 -2.88 -0.22 4.54; H8 -3.17 -0.12 2.81; C9 -1.11 -0.23 3.36; C10 0.05 -1.08 3.35; H11 0.04 -2.17 3.44; C12 1.22 -0.27 3.22; H13 2.24 -0.63 3.22; C14 0.80 1.09 3.14; H15 1.45 1.96 3.09; C16 -0.63 1.11 3.21; H17 -1.26 2.00 3.20; Al(s) -1.67 0.99 0.03; Al(s) 1.68 -1.01 0.03; Al(s) 0.96 1.59 0.01; Al(s) -0.94 -1.59 0.02"}, "run_times": ["a search for a fragment's poses with the learned potential PET-MAD (107 atoms): 703 s on 16 vCPUs (Intel Xeon).", "relaxations with a learned potential, and not DFT (107 atoms): 27 s on one shared H100.", "rev-vdW-DF2 relaxation of a slab, 6 runs (90 to 107 atoms): 31 to 1,421 s each on 16 vCPUs (AMD EPYC, Intel Xeon).", "rev-vdW-DF2 single point on a slab, with a search for lower electronic states, 3 runs (90 to 107 atoms): 22 to 587 s each on 16 vCPUs (AMD EPYC, Intel Xeon).", "r²SCAN+rVV10 single point on a slab, with a search for lower electronic states, 2 runs (90 to 107 atoms): 209 to 243 s each on 16 vCPUs (Intel Xeon).", "optB88-vdW single point on a slab, with a search for lower electronic states, 2 runs (90 to 107 atoms): 52 to 123 s each on 16 vCPUs (AMD EPYC, Intel Xeon).", "RPBE single point on a slab, with a search for lower electronic states, 2 runs (90 to 107 atoms): 76 to 205 s each on 16 vCPUs (Intel Xeon).", "rev-vdW-DF2 force constants of an adsorbate by finite differences in the DFT code, 3 runs (107 atoms): 439 to 727 s each on 16 vCPUs (AMD EPYC, Intel Xeon)."]}